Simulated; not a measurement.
{"formula": "Ti3ZnO", "space_group": "Cmcm", "property": "surface energy and work function", "of": {"face": "(0 1 0)", "terminations": ["2 Zn, with 2 Ti at 1.27 Å beneath it as cut", "2 Ti, with Ti at 0.92 Å beneath it as cut"]}, "method": {"name": "r²SCAN on a slab", "program": "dft", "known_error": "In our r²SCAN tests, work functions were 0.2 eV too low on average and up to 0.7 (37 faces of 16 crystals), and five elements' mean surface energies within 21% of measurement; compounds' are untested."}, "notes": ["The surface stress is rough: in our test on one face of a metal, it went from 0.8 to 1.9 N/m with the mesh and the thickness.", "The cut breaks 35.1 Ti–Zn (2.66 to 3.06 Å) and 15.6 Ti–Ti (3.03 Å) bonds per nm², for the two new faces together.", "The slab's two sides differ, so its energy and stress are their means, and any pair of numbers is in the order of the terminations.", "The slab is bare and stoichiometric. A learned potential (PET-OMat) chose its cut and starting positions, from which r²SCAN relaxed it, with its middle held. A reconstruction may have been missed, and no other thickness was tried."], "structure": {"cell": {"a": 3.078, "b": 10.456, "c": 8.321}, "sites": [["Ti", "4c", 0, 0.0411, 0.25], ["Ti", "8f", 0, 0.3711, 0.0384], ["Zn", "4c", 0, 0.7488, 0.25], ["O", "4a", 0, 0, 0]], "relaxed_in": "r²SCAN", "starting_structure": "a calculated one from the Open Quantum Materials Database", "slab": {"atoms": 30, "thickness_A": 15.7, "surface_cell": {"a": 3.08, "b": 8.32, "gamma": 90.0}}}, "values": {"mean_surface_energy_J_per_m2": 2.28, "work_function_eV": [4.11, 4.25], "mean_tensile_surface_stress_averaged_over_directions_N_per_m": 2.9, "outer_atoms_move_out_from_slab_middle_A": [{"Zn": {"least": -0.07, "greatest": 0.24}}, {"Ti": -0.09}]}, "ground_state": {"method": "r²SCAN", "program": "dft", "energy_above_hull_meV_per_atom": 0, "magnetic_order": "none"}, "notes_on_the_results": {"notes": ["Another cut of this face gives 2.12 J/m²."]}, "run_times": {"this_property": ["The learned potential PET-OMat, first guess at the structure, which DFT may not use (10 atoms): 11 s on 4 vCPUs (AMD EPYC).", "The learned potential PET-OMat, screening and relaxations of candidate slabs, 3 runs (at most 112 atoms): from 50 s (1 face) to 4.5 min (14 faces) on 16 vCPUs, summing to 6.3 min.", "r²SCAN relaxation in a fixed cell, 2 runs (cell with vacuum): 51 s (20 atoms, 84 k-points, 4 steps) and 2.2 min (50 atoms, 30 k-points, 5 steps) on 16 vCPUs (AMD EPYC).", "r²SCAN single point, 2 runs: 26 s (10 atoms, 1,440 k-points) and 57 s (50 atoms, 56 k-points, cell with vacuum) on 16 vCPUs (AMD EPYC).", "r²SCAN single point, 2 runs: 35 s (10 atoms, 1,624 k-points) and 2.4 min (20 atoms, 180 k-points, cell with vacuum) on 4 vCPUs (AMD EPYC 9R45).", "r²SCAN relaxation in a fixed cell, 2 runs (30 atoms, 60 k-points, cell with vacuum, 5 steps): 47 to 58 s each on 16 vCPUs (AMD EPYC).", "r²SCAN single point, 3 runs: from 25 s (10 atoms, 1,638 k-points) to 49 s (30 atoms, 126 k-points, cell with vacuum) on 16 vCPUs (AMD EPYC), summing to 2.0 min.", "Together these used 4.1 vCPU-hours.", "These runs were for 4 cuts of its faces together."]}}